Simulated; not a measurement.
{"formula": "Cu3Mn4ThO12", "space_group": "Im-3", "property": "optical response and colour of a metal", "method": {"name": "r²SCAN+U (U = 3 eV on Cu and 1.7 eV on Mn)", "program": "dft", "known_error": "In our tests on 21 metals, its reflectance near 633 nm missed the measured one by 4 percentage points in the median, but by 19 to 28 in copper, TiN and AuAl₂, and in an earlier test by 38 in VN."}, "notes": ["The spectrum is that of independent particles, without local fields or spin–orbit coupling. The free electrons' damping isn't calculated, but taken as 0.1 eV. The transitions between bands are smeared by 0.1 eV, and their lifetimes, which would smooth peaks and dips, are left out.", "A reflectance is a flat surface's at normal incidence, and the colour is that of its mirror reflection in daylight. They and ε are means over polarisations. The film is free-standing and has that mean ε, and the sunlight is AM1.5G. The sphere is far smaller than the wavelength, and a value for a range is a mean over photon energy. The dip is the lowest clear local minimum from 390 to 750 nm, and its place is only rough.", "These are the figures of the magnetic order that is given, and can change much with that order. The plasma energy and colour can be far off if the moments are false.", "The lowest plasmon is taken as the first energy at which ε₁ rises through zero with an ε₂ under 2, or under 5 if that zero is sharp.", "The remaining notes are on the crystal's structure and ground state.", "r²SCAN+U can choose the wrong magnetic order, or give one to a crystal that really has none."], "caution": "The crystal's structure or ground state is in some doubt; see the notes after the results.", "values": {"unscreened_plasma_energy_of_free_electrons_eV": 2.52, "lowest_plasmon_eV": null, "interband_onset_eV": null, "reflectance_percent": {"450 nm": 21, "550 nm": 16, "633 nm": 17, "650 nm": 17}, "permittivity_at_633_nm": {"ε1": 3.7, "ε2": 3.0}, "dip_in_reflectance": {"wavelength_nm": 580, "reflectance_percent": 15}, "interband_ε2": {"0.5 eV": 5.6, "0.75 eV": 4.3, "1 eV": 4.7, "1.25 eV": 2.8, "1.5 eV": 3.0, "2 eV": 2.8, "3 eV": 3.4, "5 eV": 5.0}, "colour_CIELAB": {"L*": 48, "a*": 1, "b*": -9, "C*": 9}, "sunlight_absorbed_by_an_opaque_piece_percent": 74, "daylight_through_a_10_nm_film_percent": 75, "absorption_of_a_small_sphere_in_water_um2_per_um3": {"400 to 700 nm": 9.6, "700 to 1350 nm": 13}, "mean_interband_ε2_from_800_to_2500_nm": 4.0}, "structure": {"cell": {"a": 7.365}, "sites": [["Cu", "6b", 0, 0.5, 0.5], ["Mn", "8c", 0.25, 0.25, 0.25], ["Th", "2a", 0, 0, 0], ["O", "24g", 0, 0.1775, 0.2979]], "relaxed_in": "r²SCAN+U (U = 3 eV on Cu and 1.7 eV on Mn)", "starting_structure": "a measured one from the Crystallography Open Database"}, "ground_state": {"method": "r²SCAN+U", "program": "dft", "energy_above_hull_meV_per_atom": 0, "magnetic_order": "ferrimagnetic"}, "notes_on_the_results": {"notes": ["The mean ε₁ first rises through zero at 1.21 eV, but with an ε₂ of 3.6 that is too damped to count as a plasmon. With such a loss a zero counts only if its width is under a fifth of its energy, and this one's width is 0.69 eV. The mean ε has no plasmon up to 24 eV.", "Up to 8 eV, the mean ε₂ of the transitions between bands has local peaks of 3.7 at 1.6 eV and 5.9 at 4.0 eV. It is already over 1 at 0.3 eV, the lowest energy that is looked at, so no onset is given.", "Between 0.5 and 5 eV, a small sphere of it in water absorbs with its most prominent peak at 1.18 eV, where its cross-section for each volume is 19 μm² per μm³ and ε is −0.30 + 4.1i. By 5 eV that cross-section has risen further, to 44. The sphere's plasmon needs ε₁ near −3.5 and a small ε₂.", "The remaining notes are on the crystal's structure and ground state.", "The Mn ions lie on a symmetry axis and, by a rough count from the net moment, may have their d level partly filled, and no run started from a Jahn–Teller distortion that alternates from ion to ion. So r²SCAN+U could have missed a gap that needs such a distortion, or an order of the orbitals or charges.", "The crystal comes out as a metal with its U, which suits insulators: a U favours moments, and an order of charges or orbitals that would open a gap can be missed."]}, "run_times": {"this_property": ["r²SCAN+U single point with independent-particle optics (20 atoms, 8×8×8 k-mesh, 100 empty bands, spin-polarised): 18 min on 16 vCPUs (AMD EPYC)."]}}